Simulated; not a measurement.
{"step": "Al(dmap)I* → Al(dmap)* + I*", "abbreviations": {"dmap": "1-dimethylamino-2-propoxide, C5H12NO"}, "face": "θ-CuAl₂(001)", "about": "Part of a network of reactions for the thermal atomic layer deposition of CuAl2 on itself. The slab was cut from the crystal at rev-vdW-DF2's lattice (a = 6.044, c = 4.870 Å), and is 7.1 Å thick, with its lowest 55% of atoms held and Al outermost. In rev-vdW-DF2 it had the lowest surface energy of 29 endings of 9 low-index faces that aren't polar, each in its smallest cell, at chemical potentials midway between those of the film's equilibria with its two neighbouring solids. In rev-vdW-DF2's tests of this slab with Cl, CO and an adatom, a finer k-mesh than the energies' moved an energy of adsorption by up to 0.07 eV (5.8%), a wider cell (where the site was the same) by 0.02 eV (1.8%), and more held layers by 0.10 eV (8.0%), where the percentages are of those energies' mean size. The film is taken to be this form of the crystal, though it may grow in another, or be amorphous.", "method": "Plane-wave PAW DFT in our DFT code. rev-vdW-DF2 made the structures and vibrations, from starts that learned potentials proposed, and r²SCAN+rVV10, optB88-vdW and RPBE are single points on those structures. optB88-vdW is close kin to rev-vdW-DF2, so their agreement shows little, and RPBE has no dispersion, so it binds large fragments too weakly. A star marks what is adsorbed. Each fragment is alone in its cell on a clean face, where a film that grows is crowded and rough. Energies are electronic, with no zero-point energy unless they say so. The slab is Al64Cu24, with its lowest 48 atoms held, in a cell of 1.46 nm² by 27.5 Å, with a dipole correction. Its k-mesh is 3×3 for structures and 3×3 for energies, which are extrapolated from a Gaussian smearing of 0.2 eV. Each energy had a search for lower electronic states. rev-vdW-DF2's also tested for a magnet, and the other methods have spin only where it found one. Wavenumbers are with the slab held still, so by the reduced mass the stretch of a bond to one of its atoms is too low, by up to about half where that atom is much the lighter. Reactants and products are each at their lowest found, and apart, from runs that aren't among those timed here. Atoms count as bonded within 1.22 times the sum of their covalent radii plus 0.1 Å, and hollows of different stacking aren't told apart.", "search": "The learned potential PET-MAD began 18 scans and 40 guesses with the bonds half made, and refined the lowest, which it also tried at 24 other places. Another learned potential climbed from 32 copies of the lowest tops. DFT tried 4 of the lowest paths, and a lower one may exist. Moves between sites and conformers are taken to be faster than the step. One calculator jumped between all these structures, which is the likely cause of any warning on its trajectory's energy.", "known_errors": ["Against 15 barriers of small molecules on Ru, Rh, Ir and NiAl, derived from measurements (three are those of functionals that match molecular beams, one of them RPBE), the mean absolute error was 0.41 eV (46% of the mean size) in rev-vdW-DF2, 0.50 (55%) in r²SCAN+rVV10, 0.35 (39%) in optB88-vdW and 0.16 (18%) in RPBE. On average rev-vdW-DF2 put the 7 from the gas 0.56 eV (77%) too low, the 5 splittings on the surface 0.29 eV (31%) too low and the 3 recombinations 0.28 eV (22%) too high. In rev-vdW-DF2, 29 differences between them of over 0.2 eV (0.87 on average) were 58% off, and 86% had the right sign. So rev-vdW-DF2 missed our pass mark (0.2 eV and 25%, with differences under 50% off and 85% right in sign). RPBE met it. Trends between faces are barely tested. No measured case had a halogen, a precursor or a large ligand, or was on Mo or a silicide.", "In all 26 whole reactions that were checked against tabulated enthalpies (of metal halides, carbonyls and RuO₄), all four methods put the way from the gaseous precursor to the film too far uphill, by a mean 1.6 to 1.9 eV a molecule (47% to 57% of the mean size). Their spread doesn't show this error, and how it's shared among the steps is unknown.", "A random 162 steps were searched again on PET-MAD alone, about three times as hard and from another seed. In rev-vdW-DF2 its top was over 0.1 eV lower (about 14% of a typical barrier) in 24, and that much higher in 11. Only 10 of the lower ones were converged saddles that lead to the products, and those were at most 0.5 eV lower.", "As a test of the program alone, VASP made r²SCAN+rVV10 single points on the same structures for 1099 steps of smaller fragments without spin. Its barriers differed from our DFT code's by a mean 0.004 eV (0.6% of their mean size), and by at most 0.03."], "outcome": "The top is a saddle that was converged on DFT's forces, with a negative curvature along its mode. DFT relaxations from its two sides gave the structures before and after it. Those could stop at 0.05 eV/Å, so either may be a shelf and no true minimum.", "top_above_the_reactants_eV": {"rev-vdW-DF2": 0.28, "r²SCAN+rVV10": 0.38, "optB88-vdW": 0.33, "RPBE": 0.34, "range": "0.10 eV, 30% of their mean size (0.10 eV without RPBE)"}, "reaction_energy_eV": {"rev-vdW-DF2": 0.3, "r²SCAN+rVV10": 0.21, "optB88-vdW": 0.41, "RPBE": 0.29, "range": "0.20 eV, 66% of their mean size (0.20 eV without RPBE)", "signs": "agree"}, "rates": {"about": "By transition-state theory, at kT/h over the highest in free energy of the top and the two sides, with no tunnelling, diffusion or count of equivalent paths. Where two fragments meet, a constant is per site, and is to be multiplied by both coverages. The adsorbate's atoms vibrate harmonically on a rigid slab, with imaginary modes and those under 50 cm⁻¹ raised to that, which understates the entropy of what is loosely bound.", "°C": [200, 300, 400], "forward": {"rev-vdW-DF2_zero_point_change_to_the_top_eV": -0.01, "rev-vdW-DF2_prefactor_over_the_top_at_300_°C_per_s": "2.0e+12", "log10_rate_constant_per_s": {"rev-vdW-DF2": [9.4, 9.9, 10.3], "r²SCAN+rVV10": [8.4, 9.1, 9.6], "optB88-vdW": [8.9, 9.5, 9.9], "RPBE": [8.7, 9.4, 9.8], "range": [1.0, 0.8, 0.7], "range_without_RPBE": [1.0, 0.8, 0.7]}}, "backward": {"rev-vdW-DF2_zero_point_change_to_the_top_eV": 0.01, "rev-vdW-DF2_prefactor_over_the_top_at_300_°C_per_s": "8.9e+11", "log10_rate_constant_per_s": {"rev-vdW-DF2": [12.1, 12.1, 12.1], "r²SCAN+rVV10": [10.1, 10.4, 10.7], "optB88-vdW": [12.7, 12.6, 12.5], "RPBE": [11.3, 11.4, 11.5], "range": [2.6, 2.2, 1.8], "range_without_RPBE": [2.6, 2.2, 1.8]}}}, "in_rev-vdW-DF2": {"apart": {"Al(dmap)I*": "Al to 3 Al; O to 1 Al", "Al(dmap)*": "Al to 4 Al and 1 Cu; O to 1 Al", "I*": "I to 2 Al"}, "along_the_path": {"before": {"eV_against_the_top_on_the_structures_mesh": -0.19, "parting_Al1–I21_Å": 2.86, "bonded": "Al to 4 Al and 1 Cu; O to 1 Al; I to 1 Al"}, "top": {"eV_against_the_top_on_the_structures_mesh": 0.0, "parting_Al1–I21_Å": 3.93, "bonded": "Al to 4 Al and 1 Cu; O to 1 Al; I to 2 Al"}, "after": {"eV_against_the_top_on_the_structures_mesh": -0.19, "parting_Al1–I21_Å": 4.92, "bonded": "Al to 4 Al and 1 Cu; O to 1 Al; I to 1 Al"}}, "at_the_top": {"bonds_to_the_slab_Å": {"Al1–Al(s)": [2.59, 2.61, 2.94, 3.16], "Al1–Cu(s)": [2.6], "O8–Al(s)": [1.92], "I21–Al(s)": [2.92, 3.24]}, "own_bonds_Å": {"C2–C6": 1.52, "Al1–O8": 1.89, "C6–O8": 1.44, "C6–C9": 1.53, "Al1–N12": 2.11, "C9–N12": 1.49, "N12–C13": 1.48, "N12–C17": 1.48}, "bader_charge_e": -0.61, "bader_charges_e": {"Al1": 1.07, "C2": 0.02, "C6": 0.47, "O8": -1.45, "C9": 0.28, "N12": -1.12, "C13": 0.28, "C17": 0.28, "I21": -0.68}, "work_function_eV": {"clean": 4.06, "with_it": 3.17}, "d_band_centre_of_the_bonded_atoms_when_clean_eV": -3.8, "largest_move_of_a_slab_atom_Å": 0.28, "wavenumbers_cm-1": "21i 37 56 66 72 75 100 145 149 164 173 228 242 251 259 285 302 346 399 411 473 490 516 593 813 844 910 923 984 1005 1047 1071 1081 1115 1165 1175 1231 1260 1297 1318 1358 1363 1392 1415 1428 1430 1434 1440 1443 1450 1456 2885 2915 2917 2923 2938 2976 3004 3008 3009 3013 3032 3035", "structure_Å": "Al1 0.00 0.00 1.58; C2 3.00 -2.00 3.60; H3 3.56 -1.06 3.49; H4 3.42 -2.75 2.91; H5 3.11 -2.37 4.63; C6 1.53 -1.77 3.28; H7 0.98 -2.72 3.35; O8 1.37 -1.26 1.94; C9 0.90 -0.71 4.20; H10 1.56 0.17 4.23; H11 0.77 -1.10 5.22; N12 -0.40 -0.26 3.64; C13 -1.44 -1.31 3.81; H14 -2.38 -0.95 3.37; H15 -1.15 -2.23 3.28; H16 -1.59 -1.52 4.88; C17 -0.85 0.99 4.28; H18 -1.03 0.82 5.36; H19 -0.09 1.77 4.14; H20 -1.79 1.32 3.81; I21 2.42 2.87 2.75; Cu(s) 0.54 -0.12 -0.96; Al(s) -1.69 -1.18 0.02; Al(s) -0.47 2.14 0.17; Al(s) 1.51 -2.14 0.25; Al(s) 2.62 0.98 0.12; Al(s) 1.54 3.92 0.17"}}, "notes": ["In optB88-vdW the top lies below the reactants or the products, so the barrier is only the rise to the higher of those."], "notes_on_the_results": {"doubts": ["The minimum just after the top lies 0.24 eV below the products apart, so the way back from there is that much higher."]}, "run_times": ["a search for a fragment's poses with the learned potential PET-MAD (109 atoms): 743 s on 16 vCPUs (AMD EPYC).", "a search for a step's saddles with the learned potential PET-MAD (109 atoms): 996 s on 16 vCPUs (Intel Xeon).", "rev-vdW-DF2 search for a saddle and its ends in our DFT code, with the learned potential PET-MAD choosing the steps, 2 runs (109 atoms): 837 to 2,876 s each on 16 vCPUs (AMD EPYC, Intel Xeon).", "rev-vdW-DF2 relaxation of a slab in our DFT code (88 atoms): 45 s on 16 vCPUs (AMD EPYC).", "rev-vdW-DF2 single point on a slab in our DFT code, with a search for lower electronic states, 3 runs (88 to 109 atoms): 40 to 265 s each on 16 vCPUs (AMD EPYC).", "r²SCAN+rVV10 single point on a slab in our DFT code, with a search for lower electronic states, 2 runs (88 to 109 atoms): 124 to 199 s each on 16 vCPUs (AMD EPYC).", "optB88-vdW single point on a slab in our DFT code, with a search for lower electronic states, 2 runs (88 to 109 atoms): 56 to 77 s each on 16 vCPUs (AMD EPYC).", "RPBE single point on a slab in our DFT code, with a search for lower electronic states, 2 runs (88 to 109 atoms): 32 to 42 s each on 16 vCPUs (AMD EPYC).", "searches for saddles and their ends with a learned potential, and not DFT (109 atoms): 16 s on one shared H100.", "rev-vdW-DF2 force constants of an adsorbate by finite differences in our DFT code, 4 runs (109 atoms): 710 to 5,409 s each on 16 vCPUs (AMD EPYC, Intel Xeon)."]}